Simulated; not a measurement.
{"formula": "NaCaFeF6", "space_group": "P321", "property": "relaxed structure and formation energy", "method": {"name": "r²SCAN+U (U = 2.5 eV on Fe)", "program": "dft", "known_error": "On oxides and halides with a U in our tests, it missed measured formation enthalpies by 0.03 eV per atom and volumes by 1% on average. Its competing phases and elements may have used any of our builds. Put on one zero, their energies agreed within 0.13 meV per atom in nine of ten, but about one magnetic run in fifty ended in another state."}, "notes": ["A learned potential took the relaxation's first steps, and DFT finished it. No distortion of lower symmetry was looked for, except any that an order of spins or orbitals brings, so the crystal may be unstable against one.", "The hull is built from a list of measured and predicted phases of these elements, in the same method. Most of those were relaxed by a learned potential and then loosely by DFT, which in a few left the potential's cell as it was.", "The energies of the metals with a U, and of O₂, F₂ and Cl₂, each have a shift that is fitted to measured formation enthalpies.", "In our tests on fluorides of Cr and Co, the method favoured the metal's higher valence by about 0.2 eV per metal atom, which bears on the energy above the hull.", "A label such as Fe1 counts that element's sites, in the structure's order.", "The formation energy is relative to bcc Na, fcc Ca, Fe's fitted energy and F₂'s fitted energy.", "Our list of phases has no other structure of this formula, so none was compared.", "In our tests on five chlorides and bromides, the gap in r²SCAN with a U was up to 1.5 eV too narrow. We have tested no fluoride, whose gap may be several eV too narrow.", "r²SCAN+U can choose the wrong magnetic order, or give one to a crystal that really has none."], "caution": "Some of these results are doubtful; see the notes after them.", "structure": {"cell": {"a": 9.135, "c": 5.133}, "sites": [["Na", "3e", 0.2887, 0, 0], ["Ca", "3f", 0.6289, 0, 0.5], ["Fe", "1b", 0, 0, 0.5], ["Fe", "2d", "1/3", "2/3", -0.0032], ["F", "6g", 0.0846, 0.8812, 0.2898], ["F", "6g", 0.1335, 0.5482, 0.2148], ["F", "6g", 0.2235, 0.7569, 0.7781]], "relaxed_in": "r²SCAN+U (U = 2.5 eV on Fe)", "before_relaxation": {"source": "a guess, made by putting other elements into another crystal's structure, and relaxing or resizing it with learned potentials", "space_group": "P321", "cell": {"a": 9.123, "c": 5.144}, "sites": [["Na", "3e", 0.2923, 0, 0], ["Ca", "3f", 0.631, 0, 0.5], ["Fe", "1b", 0, 0, 0.5], ["Fe", "2d", "1/3", "2/3", 0.0019], ["F", "6g", 0.0886, 0.8845, 0.2915], ["F", "6g", 0.1336, 0.5473, 0.2192], ["F", "6g", 0.2221, 0.7557, 0.7847]]}}, "values": {"formation_energy_eV_per_atom": -3.277, "energy_above_hull_meV_per_atom": 4, "band_gap_eV": 3.98, "gap_is_direct": false, "least_direct_gap_eV": 4.87, "density_g_per_cm3": 3.13, "volume_Å3_per_atom": 13.74, "magnetic_order": "ferromagnetic", "kind_of_order_is_decided_in_this_method": false, "net_moment_μB_per_formula_unit": 5.0, "dimensions_of_bonding": 3, "is_polar": false, "nearest_neighbours_Å": {"Fe–F": 1.94, "Na–F": 2.2, "Ca–F": 2.25}, "neighbours": {"Na": "6 F (2 at 2.20, 2 at 2.29 and 2 at 2.33 Å) [NaF₆ octahedron, angles 72 to 106°]", "Ca": "6 F (2 at 2.25, 2 at 2.28 and 2 at 2.30 Å) [CaF₆ octahedron, angles 67 to 107°]", "Fe1 and Fe2": "6 F at 1.94 Å [FeF₆ octahedron, angles 82 to 95°]", "F1, F2 and F3": "1 Fe at 1.94 Å, 1 Na at 2.20 to 2.33 Å and 1 Ca at 2.25 to 2.30 Å"}, "shortest_distances_of_other_pairs_Å": {"Na–Fe": 3.27, "Ca–Fe": 3.39}, "lowest_mixture_of_other_formulas": [{"formula": "NaFeF4", "space_group": "P2_1/c", "share_of_atoms": 0.667, "formation_energy_eV_per_atom": -2.792, "structure_is_from": "the Materials Project"}, {"formula": "CaF2", "space_group": "Fm-3m", "share_of_atoms": 0.333, "formation_energy_eV_per_atom": -4.259, "structure_is_from": "the Materials Project"}], "energy_above_that_mixture_meV_per_atom": 4}, "notes_on_the_results": {"notes": ["Another state ties with parallel spins, which are shown by convention.", "The lowest orders that were compared lie within 1 meV per magnetic atom of each other, so in this method the crystal would order only below about 10 K, if at all, unless other pairs of spins couple more strongly.", "Through its 6 F, Na shares edges with 2 Fe, and corners with 6 Ca and 2 Fe. Through its 6 F, Ca shares an edge with 1 Fe, and corners with 6 Na and 4 Fe. Through its 6 F, Fe1 shares edges with 3 Ca, and corners with 6 Na. Through its 6 F, Fe2 shares edges with 3 Na, and corners with 6 Ca.", "The relaxed crystal is itself among the listed phases, one built by analogy with a form of NaCaAlF₆.", "The magnetic order is undecided, since the lowest states are too close to rank with confidence.", "Occupations of the d shells' natural orbitals, out of 1 for each spin, with U = 2.5 eV on Fe: Fe1, majority 0.99 × 5 and minority 0.20 × 2, 0.08 × 2, 0.07; Fe2, majority 0.99 × 5 and minority 0.20 × 2, 0.08 × 3.", "The band gap runs from the top of the valence bands at a point near k = (0, 0, 0.21) in the majority spin to the bottom of the conduction bands at a point near k = (0, 0, 0.38) in the other. At their nearest, the two edges' k-points lie 0.20 Å⁻¹ apart. The least direct gap within one spin lies at a point near k = (0.5, 0, 0.25). Here k is in the reciprocal axes of the conventional cell."]}, "run_times": {"relaxation_and_ground_state": ["The learned potential PET-OMat, first guess at the structure, which DFT may not use (27 atoms): 7 s on 4 vCPUs (AMD EPYC).", "r²SCAN+U single point, 5 runs (27 atoms, spin-polarised): from 13 s (36 k-points, light settings) to 87 s (36 k-points) on 4 vCPUs, summing to 5.0 min.", "r²SCAN+U single point, 11 runs (spin-polarised): from 9 s (54 atoms, 18 k-points, light settings) to 46 s (54 atoms, 4×4×4 k-mesh) on 16 vCPUs, summing to 4.5 min.", "r²SCAN+U relaxation (27 atoms, 36 k-points, spin-polarised, 6 steps): 18 s on 16 vCPUs (AMD EPYC).", "r²SCAN+U single point (27 atoms, 36 k-points, light settings): 2.2 min on 4 vCPUs (Intel Xeon).", "r²SCAN+U single point with band energies, 2 runs (27 atoms, 128 k-points, spin-polarised): 48 s (bands at 42 k-points) and 91 s (bands at 46 k-points) on 16 vCPUs (Intel Xeon).", "Together these used 2.4 vCPU-hours."]}}